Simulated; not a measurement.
{"formula": "Pd2Au2Zn7", "space_group": "C2/m", "property": "plasma frequency and Fermi velocity", "method": {"name": "r²SCAN", "program": "The DFT code and BoltzTraP2 26.3.1", "known_error": "In our tests on 28 metals, its plasma frequencies missed the measured ones by 13% in the median and were mostly too high, most of all in the magnets Fe and FeSn, at 1.7 and 2.6 times the measured."}, "notes": ["BoltzTraP2 interpolated the bands from 2542 irreducible k-points. The sums over the Fermi surface are at 300 K, without spin–orbit coupling. The plasma frequency is Drude's, unscreened. All electrons are taken to have one mean free path λ, which isn't calculated. Correlations that make electrons heavier are left out."], "structure": {"cell": {"a": 9.273, "b": 7.851, "c": 4.753, "beta": 98.86}, "sites": [["Pd", "4i", 0.2516, 0, 0.2966], ["Au", "4g", 0, 0.1914, 0], ["Zn", "2c", 0, 0, 0.5], ["Zn", "4i", 0.473, 0, 0.7379], ["Zn", "8j", 0.2386, 0.1723, 0.7564]], "relaxed_in": "r²SCAN", "starting_structure": "a calculated one from the Alexandria database"}, "values": {"plasma_frequency_eV": 6.24, "rms_fermi_velocity_1e5_m_per_s": 9.34, "resistivity_times_mean_free_path_1e-16_ohm_m2": 12.5, "lowest_plasma_frequency_eV": 5.29, "highest_plasma_frequency_eV": 7.31, "resistivity_times_mean_free_path_along_best_axis_1e-16_ohm_m2": 9.47, "resistivity_times_mean_free_path_along_worst_axis_1e-16_ohm_m2": 16.6}, "ground_state": {"method": "r²SCAN", "program": "dft", "energy_above_hull_meV_per_atom": 94, "magnetic_order": "none"}, "notes_on_the_results": {"notes": ["The plasma frequency is 7.31 eV at 16° from [10−1], 5.93 along b and 5.29 at 20° from [101], with a root mean square of 6.24. On their own k-mesh, these sums have 0.26 states per eV and atom at the Fermi level.", "The resistivity times λ is 9.47 × 10⁻¹⁶ Ω m² at 23° from [10−1], 13.4 along b and 16.6 at 13° from [101], with a harmonic mean of 12.5."]}, "run_times": {"this_property": ["r²SCAN single point with band energies, 8 runs (11 atoms, 256 k-points): from 11 s (bands at 320 k-points) to 51 s (bands at 1,271 k-points) on 16 vCPUs, summing to 3.5 min.", "BoltzTraP2, band interpolation and Boltzmann transport, 4 runs (11 atoms, 6 bands): from 18 s (372 irreducible k-points) to 49 s (2,542 irreducible k-points) on 4 vCPUs (AMD EPYC), summing to 1.8 min.", "Together these used 64 vCPU-minutes."]}}